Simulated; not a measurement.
{"formula": "Ag2SnSeS2", "space_group": "Cmc2_1", "property": "spontaneous polarisation and its reversal", "method": {"name": "r²SCAN+rVV10, with a search for a non-polar structure from which the Berry phase could be followed, at 0 K", "program": "The DFT code, with our own scripts for that search"}, "notes": ["The reference was relaxed with its symmetry held, and is given with its own axes, origin and order of sites.", "The values leave out spin–orbit coupling.", "The remaining notes are on the crystal's structure and ground state.", "r²SCAN+rVV10 puts Cu's and Ag's filled d levels too high, so such a compound's gap is typically 0.6 to 1.1 eV too narrow, and can close."], "caution": "Some of these results are doubtful; see the notes after them.", "values": {"spontaneous_polarisation_μC_per_cm2": null, "switching_barrier_upper_bound_meV_per_atom": null, "polar_well_depth_upper_bound_meV_per_atom": null, "ideal_switching_field_upper_bound_MV_per_cm": null, "reference_energy_above_the_crystal_meV_per_atom": 88.0, "reference_structure": {"space_group": "Cmcm", "cell": {"a": 12.86, "b": 7.792, "c": 5.823}, "sites": [["Ag", "8g", 0.1778, 0.1526, 0.25], ["Sn", "4c", 0, 0.6834, 0.25], ["Se", "4c", 0, 0.3527, 0.25], ["S", "8g", 0.1608, 0.8328, 0.25]]}}, "structure": {"cell": {"a": 12.282, "b": 7.174, "c": 6.843}, "sites": [["Ag", "8b", 0.1741, 0.1448, 0], ["Sn", "4a", 0, 0.3286, 0.4623], ["Se", "4a", 0, 0.3274, 0.845], ["S", "8b", 0.164, 0.1797, 0.3644]], "relaxed_in": "r²SCAN+rVV10", "starting_structure": "a calculated one from the Alexandria database"}, "ground_state": {"method": "r²SCAN+rVV10", "program": "dft", "energy_above_hull_meV_per_atom": 40, "magnetic_order": "none"}, "notes_on_the_results": {"notes": ["No polarisation or barrier is given. The reference is a non-polar structure halfway to the reversed crystal, but it has no gap, or one under 0.15 eV, in r²SCAN+rVV10 (whose gaps are usually too narrow). Routes that move the atoms far, as a large turn of a group does, or that shear the cell much, as sliding layers do, aren't tried.", "With no path to it, a reference this high says little of how firmly the crystal is polar, and no depth is given for the polar well."], "on_the_method": {"known_error": "In our tests on eight crystals a second program repeated the reference's energy within about 4 meV per atom, but those references all had sound paths to their crystals, and lay less than 200 meV per atom above them."}}, "run_times": {"this_property": ["r²SCAN+rVV10 relaxation, 2 runs (12 atoms, 72 k-points): 9 s (2 steps) and 66 s (16 steps) on 16 vCPUs (AMD EPYC).", "r²SCAN+rVV10 single point (12 atoms, 175 k-points): 16 s on 4 vCPUs (AMD EPYC).", "r²SCAN+rVV10 single point (12 atoms, 300 k-points): 21 s on 16 vCPUs (Intel Xeon).", "Together these used 27 vCPU-minutes."]}}